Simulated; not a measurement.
{"step": "dmbd* + O* → CH3C(CH)C(CH2)CH3* + OH*", "abbreviations": {"dmbd": "2,3-dimethylbutadiene, C6H10"}, "face": "Ru(10-11)", "about": "Part of a network of reactions for the thermal atomic layer deposition of Ru on itself. The slab was cut from the crystal at rev-vdW-DF2's lattice (a = 2.711, c = 4.276 Å), and is 6.5 Å thick, with its lowest 50% of atoms held. In rev-vdW-DF2 its surface energy is 10% above that of the lowest face that was tried, (0001). In rev-vdW-DF2's tests of this slab with Cl, CO and an adatom, a finer k-mesh than the energies' moved an energy of adsorption by up to 0.02 eV (1.0%), a wider cell (where the site was the same) by 0.008 eV (0.4%), and more held layers by 0.09 eV (4.8%), where the percentages are of those energies' mean size.", "method": "Plane-wave PAW DFT in our DFT code. rev-vdW-DF2 made the structures and vibrations, from starts that learned potentials proposed, and r²SCAN+rVV10, optB88-vdW and RPBE are single points on those structures. optB88-vdW is close kin to rev-vdW-DF2, so their agreement shows little, and RPBE has no dispersion, so it binds large fragments too weakly. A star marks what is adsorbed. Each fragment is alone in its cell on a clean face, where a film that grows is crowded and rough. Energies are electronic, with no zero-point energy unless they say so. The slab is Ru56, with its lowest 28 atoms held, in a cell of 0.93 nm² by 25 Å, with a dipole correction. Its k-mesh is 2×2 shifted for structures and 3×3 for energies, which are extrapolated from a Gaussian smearing of 0.2 eV. Each energy had a search for lower electronic states. rev-vdW-DF2's also tested for a magnet, and the other methods have spin only where it found one. Wavenumbers are with the slab held still, so by the reduced mass the stretch of a bond to one of its atoms is too low, by up to about half where that atom is much the lighter. Reactants and products are each at their lowest found, and apart, from runs that aren't among those timed here. Atoms count as bonded within 1.22 times the sum of their covalent radii plus 0.1 Å, and hollows of different stacking aren't told apart.", "search": "The learned potential PET-MAD began 18 scans and 40 guesses with the bonds half made, and refined the lowest, which it also tried at 24 other places. Another learned potential climbed from 32 copies of the lowest tops. DFT tried 2 of the lowest paths, and a lower one may exist. Moves between sites and conformers are taken to be faster than the step. One calculator jumped between all these structures, which is the likely cause of any warning on its trajectory's energy.", "known_errors": ["Against 15 barriers of small molecules on Ru, Rh, Ir and NiAl, derived from measurements (three are those of functionals that match molecular beams, one of them RPBE), the mean absolute error was 0.41 eV (46% of the mean size) in rev-vdW-DF2, 0.50 (55%) in r²SCAN+rVV10, 0.35 (39%) in optB88-vdW and 0.16 (18%) in RPBE. On average rev-vdW-DF2 put the 7 from the gas 0.56 eV (77%) too low, the 5 splittings on the surface 0.29 eV (31%) too low and the 3 recombinations 0.28 eV (22%) too high. In rev-vdW-DF2, 29 differences between them of over 0.2 eV (0.87 on average) were 58% off, and 86% had the right sign. So rev-vdW-DF2 missed our pass mark (0.2 eV and 25%, with differences under 50% off and 85% right in sign). RPBE met it. Trends between faces are barely tested. No measured case had a halogen, a precursor or a large ligand, or was on Mo or a silicide.", "A random 162 steps were searched again on PET-MAD alone, about three times as hard and from another seed. In rev-vdW-DF2 its top was over 0.1 eV lower (about 14% of a typical barrier) in 24, and that much higher in 11. Only 10 of the lower ones were converged saddles that lead to the products, and those were at most 0.5 eV lower.", "As a test of the program alone, VASP made r²SCAN+rVV10 single points on the same structures for 1099 steps of smaller fragments without spin. Its barriers differed from our DFT code's by a mean 0.004 eV (0.6% of their mean size), and by at most 0.03."], "outcome": "The top is a saddle that was converged on DFT's forces, with a negative curvature along its mode. DFT relaxations from its two sides gave the structures before and after it. Those could stop at 0.05 eV/Å, so either may be a shelf and no true minimum.", "top_above_the_reactants_eV": {"rev-vdW-DF2": 1.2, "r²SCAN+rVV10": 1.26, "optB88-vdW": 1.25, "RPBE": 1.28, "range": "0.08 eV, 6% of their mean size (0.06 eV without RPBE)"}, "reaction_energy_eV": {"rev-vdW-DF2": 0.15, "r²SCAN+rVV10": 0.05, "optB88-vdW": 0.28, "RPBE": 0.36, "range": "0.31 eV, 148% of their mean size (0.23 eV without RPBE)", "signs": "agree"}, "rates": {"about": "By transition-state theory, at kT/h over the highest in free energy of the top and the two sides, with no tunnelling, diffusion or count of equivalent paths. Where two fragments meet, a constant is per site, and is to be multiplied by both coverages. The adsorbate's atoms vibrate harmonically on a rigid slab, with imaginary modes and those under 50 cm⁻¹ raised to that, which understates the entropy of what is loosely bound.", "°C": [200, 300, 400], "forward": {"rev-vdW-DF2_zero_point_change_to_the_top_eV": -0.17, "rev-vdW-DF2_prefactor_over_the_top_at_300_°C_per_s": "1.8e+13", "log10_rate_constant_per_s": {"rev-vdW-DF2": [2.1, 4.1, 5.6], "r²SCAN+rVV10": [1.6, 3.7, 5.2], "optB88-vdW": [1.6, 3.7, 5.2], "RPBE": [1.3, 3.4, 5.0], "range": [0.8, 0.7, 0.6], "range_without_RPBE": [0.5, 0.4, 0.4]}}, "backward": {"rev-vdW-DF2_zero_point_change_to_the_top_eV": -0.08, "rev-vdW-DF2_prefactor_over_the_top_at_300_°C_per_s": "1.0e+13", "log10_rate_constant_per_s": {"rev-vdW-DF2": [2.6, 4.4, 5.7], "r²SCAN+rVV10": [1.0, 3.1, 4.6], "optB88-vdW": [3.5, 5.2, 6.4], "RPBE": [4.0, 5.6, 6.7], "range": [3.0, 2.5, 2.1], "range_without_RPBE": [2.5, 2.1, 1.8]}}}, "in_rev-vdW-DF2": {"apart": {"dmbd*": "C to 2 Ru (×2); C to 1 Ru (×2)", "O*": "O to 3 Ru", "CH3C(CH)C(CH2)CH3*": "C to 3 Ru; C to 1 Ru (×2); C to 2 Ru; H to 1 Ru", "OH*": "O to 3 Ru"}, "along_the_path": {"before": {"eV_against_the_top_on_the_structures_mesh": -1.17, "parting_C10–H12_Å": 1.14, "forming_H12–O17_Å": 3.76, "bonded": "C to 1 Ru (×3); C to 2 Ru; H to 1 Ru; O to 3 Ru"}, "top": {"eV_against_the_top_on_the_structures_mesh": 0.0, "parting_C10–H12_Å": 1.37, "forming_H12–O17_Å": 1.36, "bonded": "C to 1 Ru (×3); C to 3 Ru; H to 1 Ru; O to 2 Ru"}, "after": {"eV_against_the_top_on_the_structures_mesh": -0.82, "parting_C10–H12_Å": 2.35, "forming_H12–O17_Å": 0.98, "bonded": "C to 1 Ru (×3); C to 3 Ru; O to 2 Ru"}}, "at_the_top": {"bonds_to_the_slab_Å": {"C1–Ru(s)": [2.16], "C4–Ru(s)": [2.51], "C9–Ru(s)": [2.17], "C10–Ru(s)": [2.18, 2.28, 2.29], "H11–Ru(s)": [1.98], "O17–Ru(s)": [1.97, 2.01]}, "own_bonds_Å": {"C1–C4": 1.44, "C4–C5": 1.51, "C4–C9": 1.46, "C9–C10": 1.46, "C10–H11": 1.16, "C10–H12": 1.37, "C9–C13": 1.51}, "bader_charge_e": -1.14, "bader_charges_e": {"C1": -0.16, "C4": -0.07, "C5": 0.03, "C9": -0.08, "C10": -0.49, "C13": 0.03, "O17": -0.9}, "work_function_eV": {"clean": 5.2, "with_it": 4.33}, "d_band_centre_of_the_bonded_atoms_when_clean_eV": -1.38, "largest_move_of_a_slab_atom_Å": 0.12, "wavenumbers_cm-1": "1542i 50 99 131 161 193 199 249 296 313 324 341 382 403 438 483 516 532 551 645 683 711 879 916 963 977 995 1002 1043 1085 1172 1197 1275 1332 1343 1351 1357 1403 1415 1420 1433 1441 2352 2901 2912 2958 2973 2984 3016 3028 3052", "structure_Å": "C1 0.00 0.00 2.12; H2 0.43 0.87 2.62; H3 -1.09 -0.05 2.21; C4 0.75 -1.23 2.27; C5 2.08 -1.14 2.97; H6 2.79 -1.91 2.65; H7 1.93 -1.24 4.06; H8 2.55 -0.16 2.79; C9 0.11 -2.53 2.17; C10 -1.13 -2.70 1.41; H11 -1.52 -3.77 1.64; H12 -2.44 -2.34 1.54; C13 0.55 -3.64 3.11; H14 0.15 -4.61 2.77; H15 1.64 -3.72 3.18; H16 0.15 -3.45 4.12; O17 -3.76 -2.66 1.43; Ru(s) 0.72 0.01 0.09; Ru(s) 0.75 -2.74 0.10; Ru(s) -1.54 -1.41 -0.29; Ru(s) -1.50 -4.15 -0.31; Ru(s) -4.20 -1.30 0.08; Ru(s) -4.17 -4.11 0.11"}}, "run_times": ["a search for a fragment's poses with the learned potential PET-MAD (72 atoms): 369 s on 16 vCPUs (AMD EPYC).", "a search for a step's saddles with the learned potential PET-MAD (73 atoms): 1,210 s on 16 vCPUs (AMD EPYC).", "rev-vdW-DF2 search for a saddle and its ends in our DFT code, with the learned potential PET-MAD choosing the steps (73 atoms): 787 s on 16 vCPUs (AMD EPYC).", "rev-vdW-DF2 relaxation of a slab in our DFT code (56 atoms): 27 s on 16 vCPUs (AMD EPYC).", "rev-vdW-DF2 single point on a slab in our DFT code, with a search for lower electronic states, 3 runs (56 to 73 atoms): 19 to 386 s each on 16 vCPUs (AMD EPYC).", "r²SCAN+rVV10 single point on a slab in our DFT code, with a search for lower electronic states, 2 runs (56 to 73 atoms): 107 to 452 s each on 16 vCPUs (AMD EPYC, Intel Xeon).", "optB88-vdW single point on a slab in our DFT code, with a search for lower electronic states, 2 runs (56 to 73 atoms): 42 to 68 s each on 16 vCPUs (AMD EPYC, Intel Xeon).", "RPBE single point on a slab in our DFT code, with a search for lower electronic states, 2 runs (56 to 73 atoms): 29 to 85 s each on 16 vCPUs (AMD EPYC, Intel Xeon).", "searches for saddles and their ends with a learned potential, and not DFT (73 atoms): 14 s on one shared H100.", "rev-vdW-DF2 force constants of an adsorbate by finite differences in our DFT code, 3 runs (73 atoms): 472 to 898 s each on 16 vCPUs (AMD EPYC, Intel Xeon)."]}